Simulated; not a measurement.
{"formula": "CaAl2F8", "space_group": "C2/c", "property": "elastic stiffness", "method": {"name": "r²SCAN, from the stresses under strains of about 1% with the atoms relaxed, at 0 K", "program": "dft", "known_error": "In our tests of r²SCAN on semiconductors and insulators without moments, the bulk modulus was typically 6% from the measured one (167 crystals), and the shear modulus 4%, mostly too high (57)."}, "notes": ["The constants are the independent ones, in Voigt's notation, with x along a and y in the plane of a and b.", "The first three moduli are a polycrystal's, as Hill's means of Reuss's and Voigt's bounds, and they give the sound speeds and the Debye temperature. The hydrostatic bulk modulus is a single crystal's, in the limit of zero pressure. The minimum conductivity is Cahill's estimate of what vibrations alone would carry in the same solid fully disordered, at high temperature, and isn't the crystal's.", "An elastically stable crystal can still have unstable vibrations.", "The remaining notes are on the crystal's structure and ground state.", "The gap of a halide in r²SCAN is typically 25 to 35% too narrow, by our tests."], "caution": "Some of these results are doubtful; see the notes after them.", "values": {"bulk_modulus_GPa": 47.9, "shear_modulus_GPa": 25.9, "young_modulus_GPa": 65.9, "poisson_ratio": 0.27, "elastically_stable": true, "elastic_constants_GPa": {"C11": 141, "C12": 56.3, "C13": 39.7, "C22": 99.1, "C23": 37.8, "C33": 70.3, "C44": 34.0, "C55": 36.7, "C66": 27.4, "C15": -40.4, "C25": -10.6, "C35": -31.8, "C46": -12.8}, "density_g_per_cm3": 3.03, "hydrostatic_bulk_modulus_GPa": 31.6, "bulk_modulus_bounds_GPa": [31.6, 64.2], "shear_modulus_bounds_GPa": [20.5, 31.4], "universal_anisotropy_index": 3.7, "bulk_over_shear_modulus": 1.85, "young_moduli_along_x_y_z_GPa": [73.4, 58.9, 33.2], "linear_compressibilities_along_x_y_z_per_TPa": [9.69, -0.93, 23.0], "longitudinal_sound_speed_km_per_s": 5.22, "transverse_sound_speed_km_per_s": 2.93, "mean_sound_speed_km_per_s": 3.26, "debye_temperature_K": 420, "minimum_lattice_thermal_conductivity_W_per_m_K": 1.2}, "structure": {"cell": {"a": 6.694, "b": 10.812, "c": 7.459, "beta": 91.68}, "sites": [["Ca", "4e", 0, 0.0345, 0.25], ["Al", "4c", 0.25, 0.25, 0], ["Al", "4e", 0, 0.3714, 0.25], ["F", "8f", 0.0374, 0.3518, 0.0103], ["F", "8f", 0.0793, 0.1218, 0.9674], ["F", "8f", 0.1915, 0.4751, 0.2866], ["F", "8f", 0.1925, 0.2387, 0.2417]], "relaxed_in": "r²SCAN", "starting_structure": "a calculated one from the Alexandria database"}, "ground_state": {"method": "r²SCAN", "program": "dft", "energy_above_hull_meV_per_atom": 72, "magnetic_order": "none"}, "notes_on_the_results": {"notes": ["The crystal is so anisotropic that its polycrystal's moduli are only a rough guide."]}, "run_times": {"this_property": ["r²SCAN relaxation in a fixed cell for the elastic constants, 9 runs (22 atoms, 72 k-points): from 15 s to 23 s (both of those: 5 steps) on 16 vCPUs (AMD EPYC), summing to 2.7 min."]}}